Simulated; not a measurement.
{"formula": "Ti3AuN", "space_group": "Cmcm", "property": "plasma frequency and Fermi velocity", "method": {"name": "r²SCAN", "program": "The DFT code and BoltzTraP2 26.3.1", "known_error": "In our tests on 28 metals, its plasma frequencies missed the measured ones by 13% in the median and were mostly too high, most of all in the magnets Fe and FeSn, at 1.7 and 2.6 times the measured."}, "notes": ["BoltzTraP2 interpolated the bands from 1712 irreducible k-points. The sums over the Fermi surface are at 300 K, without spin–orbit coupling. The plasma frequency is Drude's, unscreened. All electrons are taken to have one mean free path λ, which isn't calculated. Correlations that make electrons heavier are left out."], "values": {"plasma_frequency_eV": 3.05, "rms_fermi_velocity_1e5_m_per_s": 2.68, "resistivity_times_mean_free_path_1e-16_ohm_m2": 14.7, "lowest_plasma_frequency_eV": 2.08, "highest_plasma_frequency_eV": 3.55, "resistivity_times_mean_free_path_along_best_axis_1e-16_ohm_m2": 11.7, "resistivity_times_mean_free_path_along_worst_axis_1e-16_ohm_m2": 29.9}, "structure": {"cell": {"a": 3.084, "b": 10.938, "c": 8.362}, "sites": [["Ti", "4c", 0, 0.0377, 0.25], ["Ti", "8f", 0, 0.3785, 0.0444], ["Au", "4c", 0, 0.7476, 0.25], ["N", "4a", 0, 0, 0]], "relaxed_in": "r²SCAN", "starting_structure": "a calculated one from the Alexandria database"}, "ground_state": {"method": "r²SCAN", "program": "dft", "energy_above_hull_meV_per_atom": 39, "magnetic_order": "none"}, "notes_on_the_results": {"notes": ["The plasma frequency is 3.55 eV along a, 3.31 along c and 2.08 along b, with a root mean square of 3.05. On their own k-mesh, these sums have 0.70 states per eV and atom at the Fermi level.", "The resistivity times λ is 11.7 × 10⁻¹⁶ Ω m² along a, 11.8 along c and 29.9 along b, with a harmonic mean of 14.7.", "The remaining notes are on the crystal's structure and ground state.", "The crystal lies 39 meV per atom above another structure of this formula, one from Alexandria in space group Pm-3m."]}, "run_times": {"this_property": ["r²SCAN single point with band energies, 7 runs (10 atoms, 432 k-points): from 7 s (bands at 120 k-points) to 30 s (bands at 1,712 k-points) on 16 vCPUs, summing to 1.9 min.", "BoltzTraP2, band interpolation and Boltzmann transport, 4 runs (10 atoms, 7 bands): from 3 s (120 irreducible k-points) to 18 s (1,712 irreducible k-points) on 4 vCPUs (Intel Xeon), summing to 30 s.", "Together these used 32 vCPU-minutes."]}}